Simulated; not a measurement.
{"formula": "FePd9Al2", "space_group": "P4/mmm", "property": "magnetic moments under pressure", "method": {"name": "r²SCAN, from cells of slightly less and more volume with the shape and atoms relaxed, at 0 K", "program": "dft", "known_error": "In our tests of r²SCAN on three strongly magnetic metals, the net moment's fall with pressure was within 12% of the measured one in two of them, but three times too small in YFe₂, and in 29 crystals whose d ln m/d ln V was 1 or more, another meta-GGA found no magnetic order in half, and typically differed by a factor of two in the rest."}, "notes": ["The remaining notes are on the crystal's structure and ground state.", "r²SCAN puts the magnetic metals Cr, Fe and Co too low in energy beside many of their compounds, so one that has been made can seem unstable, most of all where that element is among its competing phases.", "r²SCAN can give a metal moments that are too large, or that the real one lacks, and can choose the wrong order."], "values": {"log_moment_slope_with_log_volume": 0.31, "hydrostatic_bulk_modulus_GPa": 183}, "structure": {"cell": {"a": 3.88, "c": 11.532}, "sites": [["Fe", "1a", 0, 0, 0], ["Pd", "1c", 0.5, 0.5, 0], ["Pd", "2e", 0, 0.5, 0.5], ["Pd", "2h", 0.5, 0.5, 0.3327], ["Pd", "4i", 0, 0.5, 0.1656], ["Al", "2g", 0, 0, 0.3341]], "relaxed_in": "r²SCAN", "starting_structure": "a calculated one, made by putting other elements into a structure from the Materials Project or the Crystallography Open Database and relaxing it with the learned potential PET-OMat"}, "ground_state": {"method": "r²SCAN", "program": "dft", "energy_above_hull_meV_per_atom": 37, "magnetic_order": "antiferromagnetic"}, "notes_on_the_results": {"notes": ["With 2% less and more volume (steps of 0.02 in ln V), and the shape and atoms relaxed, in the same magnetic order, the pressure changes by +3.85 and −3.47 GPa, which is a bulk modulus of 183 GPa. Each 1% of volume changes a by 0.34% and c by 0.32%.", "The integral of the spin density's size, which is 0.43 μB per atom, changes by −0.66% when squeezed and by +0.59% when stretched, so d ln m/d ln V is 0.31."]}, "run_times": {"this_property": ["r²SCAN relaxation in a fixed cell, 7 runs (24 atoms, 324 k-points, spin-polarised): from 37 s (1 step) to 2.6 min (3 steps) on 16 vCPUs, summing to 11 min."]}}